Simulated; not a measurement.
{"formula": "AuInP2", "space_group": "C2/m", "property": "optical response and colour of a metal", "method": {"name": "r²SCAN", "program": "dft", "known_error": "In our tests on 21 metals, its reflectance near 633 nm missed the measured one by 4 percentage points in the median, but by 19 to 28 in copper, TiN and AuAl₂, and in an earlier test by 38 in VN."}, "notes": ["The spectrum is that of independent particles, without local fields or spin–orbit coupling. The free electrons' damping isn't calculated, but taken as 0.1 eV. The transitions between bands are smeared by 0.1 eV, and their lifetimes, which would smooth peaks and dips, are left out.", "A reflectance is a flat surface's at normal incidence, and the colour is that of its mirror reflection in daylight. They and ε are means over polarisations. The film is free-standing and has that mean ε, and the sunlight is AM1.5G. The sphere is far smaller than the wavelength, and a value for a range is a mean over photon energy.", "r²SCAN puts the filled d bands of Au too high, so any transitions from them begin too low, in a true metal by some tenths of an eV.", "The lowest plasmon is taken as the first energy at which ε₁ rises through zero with an ε₂ under 2, or under 5 if that zero is sharp. The strongest peak of energy loss can lie far higher. Over 8 eV ε₁ often grazes zero, so the plasmon can be many eV wide, and another zero could have counted. Its energy hasn't been tested against measurement."], "structure": {"cell": {"a": 11.073, "b": 3.288, "c": 4.842, "beta": 111}, "sites": [["Au", "2a", 0, 0, 0], ["In", "2d", 0, 0.5, 0.5], ["P", "4i", 0.2332, 0, 0.1359]], "relaxed_in": "r²SCAN", "starting_structure": "a calculated one from the Alexandria database"}, "values": {"unscreened_plasma_energy_of_free_electrons_eV": 4.94, "least_unscreened_plasma_energy_over_polarisations_eV": 4.39, "polarisation_of_plasmon_and_onset": "in the direction in which the crystal conducts best", "lowest_plasmon_eV": 14.7, "interband_onset_eV": null, "reflectance_percent": {"450 nm": 46, "550 nm": 52, "633 nm": 55, "650 nm": 55}, "permittivity_at_633_nm": {"ε1": 0.2, "ε2": 21}, "interband_ε2": {"0.5 eV": 20, "0.75 eV": 20, "1 eV": 16, "1.25 eV": 16, "1.5 eV": 20, "2 eV": 20, "3 eV": 12, "5 eV": 9.1}, "colour_CIELAB": {"L*": 77, "a*": 0, "b*": 6, "C*": 6}, "sunlight_absorbed_by_an_opaque_piece_percent": 45, "daylight_through_a_10_nm_film_percent": 26, "width_of_hyperbolic_range_eV": 0.0, "absorption_of_a_small_sphere_in_water_um2_per_um3": {"400 to 700 nm": 18, "700 to 1350 nm": 6.0}, "mean_interband_ε2_from_800_to_2500_nm": 18}, "ground_state": {"method": "r²SCAN", "program": "dft", "energy_above_hull_meV_per_atom": 84, "magnetic_order": "none"}, "notes_on_the_results": {"notes": ["The free electrons' plasma energy is 4.94 eV (5.5 perpendicular to the ab plane, 4.9 along b and 4.4 along a). The plasmon is given for light polarised in the direction in which the crystal conducts best. That polarisation's ε₁ first rises through zero at 4.85 eV, but with an ε₂ of 5.3 that is too damped to count as a plasmon. The lowest zero that is sharp, or has little loss, is the plasmon at 14.70 eV.", "Up to 8 eV, the mean ε₂ of the transitions between bands has local peaks of 21 at 0.6 eV, 22 at 1.7 eV and 13 at 4.0 eV. For light polarised in the direction in which the crystal conducts best, the ε₂ of the transitions between bands is already over 1 at 0.3 eV, the lowest energy that is looked at, so no onset is given. A clear window, in which it stays under 1 just above the plasmon, is looked for only where the plasmon lies under 5 eV.", "At 633 nm, by axis, ε is −6.8 + 15i at 5° from c, 2.5 + 16i along b and 4.9 + 32i nearly perpendicular to the bc plane. Depending on the polarisation, the reflectance runs from 47 to 60%, a contrast of 13 points.", "The absorption of a small sphere of it in water has no strong, clear peak between 0.5 and 5 eV, but rises to 52 μm² per μm³ by 5 eV. The sphere's plasmon needs ε₁ near −3.5 and a small ε₂.", "From 0.84 eV to 4.64 eV, ε₁ is negative for one polarisation and positive for another, and that is the widest of several such stretches. But to count as hyperbolic it has to be larger in size than ε₂ in both, and no such range is 0.05 eV wide. Within that stretch it comes nearest at 1.07 eV, where ε is −18 + 26i at 9° from c and 10 + 15i nearly perpendicular to the bc plane."]}, "run_times": {"this_property": ["r²SCAN single point with independent-particle optics (4 atoms, 800 k-points, 400-point k-mesh for the optics, 47 bands, k·p interpolation between the k-points): 39 s on 4 vCPUs (AMD EPYC)."]}}